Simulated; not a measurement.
{"property": "adsorption energy beyond DFT", "adsorbate": "O", "adsorbate_name": "oxygen atom", "adsorbate_formula": "O", "surface": "bare Ir(111)", "series": ["Adsorption of single atoms on bare Ir(111), changing the element", "Adsorption of OHx on bare Ir(111), changing the number of H", "Adsorption of O on the close-packed faces of bare metals, changing the metal"], "definition": "The energy of the slab with one adsorbate, less those of the relaxed clean slab and the free adsorbate, so that a negative one means binding. It has no zero-point, thermal or spin–orbit term.", "slab": "The slab was cut from the bulk crystal, with 4 atomic layers. The lowest 2 are held at the bulk's places. Its cell has 64 Ir, and one adsorbate on one side, which is 0.98 per nm².", "structures": "A value beyond DFT is from single points on r²SCAN+rVV10's lattice and structures, and not at its own minimum. The structure with the adsorbate is the lowest found in which it stays whole, from poses that learned potentials proposed. It is bonded to 3 Ir of the surface, in a hollow with no atom of the next layer beneath it.", "methods": {"RPA": "Exact exchange and the RPA's correlation on PBEsol's orbitals, with PAW, cutoffs of 570 eV for the orbitals and 200 eV for the response, and the DFT code's own corrections for that cutoff and for the mesh. It takes the whole slab, without spin, in a cell 20 Å high, with a shifted 2×2 mesh, and the free adsorbate in a box, spin-polarised, with 2 unpaired electrons. The slab has Fermi–Dirac smearing of 0.1 eV.", "the functionals": "Plane-wave PAW DFT, with a dipole correction and Gaussian smearing of 0.2 eV, extrapolated to none. r²SCAN+rVV10 relaxed the slabs at a cutoff of 570 eV with a shifted 2×2 mesh, and their energies are single points with a shifted 3×3 mesh. rev-vdW-DF2, vdW-DF2 and RPBE each relaxed the lowest structure and its references again, with no search of its own (so a looser form may be lower in it) and with the slab scaled to its own lattice, at 510 eV (570 for vdW-DF2). The free adsorbate is in a box, at Γ with 0.01 eV of smearing. The DFT code's cutoffs are the middle of a smooth edge, and its single points have its search for lower electronic states. The slab's runs have no spin, and that with the adsorbate was tested for a magnetic state."}, "known_errors": {"beyond DFT": "Against 14 measured energies of H, O, I, CH₃, CO and NO on late transition metals, RPA erred by 0.12 eV (6%) on average, which met our marks; r²SCAN+rVV10 erred by 0.54 eV (27%) in the same cases. In tests of convergence alone, a finer mesh or a higher response cutoff moved the RPA by 0.01 eV (1%) on average.", "the functionals": "Against 21 measured energies of atoms, CH₃, CO and NO on late transition metals, most at a higher coverage than ours, r²SCAN+rVV10 failed our check. It missed them by 0.55 eV on average (23% of their mean), always binding too strongly, and changes between like cases by 0.14 eV (38%). The other methods' errors in the energies were 20% in rev-vdW-DF2, 8% in vdW-DF2 and 8% in RPBE. For CO and NO alone r²SCAN+rVV10's error was 51%, and it put CO on another site on 4 of 5 metals where it is measured on top. Against the RPA on its own structures, on Cu, Ru, Mo and TiN, r²SCAN+rVV10 bound molecules more strongly by 0.42 eV on average (44%, in 38 cases), and atoms and radicals by 0.45 eV (12%, in 17). rev-vdW-DF2 did so by 21% and 13%. In 70 random cases, two searches that were at least as thorough as this one differed by over 0.05 eV in five (by up to 1.2 eV, or about 50%), and in a sixth only one of them found a minimum with the molecule whole. So a lower structure is missed in a few per cent or more. In 25 cases, 1.3 to 2 times the area moved the energy by 0.02 eV on average (1%), and 0.19 at most. On ten metallic faces two more held layers moved CO's and O's energies by 0.06 eV on average (2%), and by 0.13 at most. "}, "adsorption_energy_eV": {"RPA": -4.13, "r²SCAN+rVV10": -4.79, "rev-vdW-DF2": -4.98, "vdW-DF2": -4.48, "RPBE": -4.37}, "agreement": "All the methods agree on the sign.", "structure": {"about": "In Å, from the slab's nearest atom, with z along the outward normal.", "cell_ang": [[10.844, 0.0, 0.0], [-5.422, 9.391, 0.0], [0.0, 0.0, 24.0]], "adsorbate": ["O 1.39 -0.80 1.24"], "nearest_atoms_of_the_slab": ["Ir 0.00 0.00 0.00", "Ir 1.40 -2.40 -0.01", "Ir 2.78 -0.01 -0.01", "Ir 1.39 2.38 -0.08", "Ir -1.36 -2.39 -0.08", "Ir 4.15 -2.40 -0.08", "Ir 1.39 0.76 -2.26", "Ir 0.04 -1.59 -2.26", "Ir 2.75 -1.59 -2.25", "Ir -1.32 2.32 -0.08"]}, "run_times": ["the RPA on PBEsol's orbitals, in the DFT code, 2 runs (64 to 65 atoms): 128 to 134 s each on one H200.", "the RPA on PBEsol's orbitals, in the DFT code (1 atoms): 11 s on one H100."]}